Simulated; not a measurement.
{"material": "amorphous SiO₂/largely crystalline HfO₂ with an oxide layer of 50% Lu and 50% Pa", "family": "dipole layers between amorphous silica and largely crystalline hafnia", "design": {"dopant": "Lu", "codopant": "Pa", "share": 50}, "added_cations_1e14_per_cm2": {"Lu": 3.63, "Pa": 3.63}, "method": "Learned potentials made this structure. NEP89 quenched the two films, and PET-MAD relaxed them, and then, with every mass set to 25 u, melted the middle of the stack at 5000 K, held it at 3200 K for 4.5 ps, cooled it to 1400 K in 9 ps and then to 100 K, and relaxed it. r²SCAN at 500 eV (PAW, Γ point, dipole correction) then relaxed it for up to 12 steps, towards 0.12 eV/Å. Atoms tagged 0 stayed where the potentials put them, and those tagged 2 moved as one body. The undoped stacks' and crystalline oxides' values were calculated beforehand in the DFT code, with the same PAW files. A threshold shift is the vacuum step of a blank, which is the same stack with a layer of HfO₂, less this stack's.", "check_against_measurements": "This method missed its check: for six elements, differences between mean shifts were 0.32 V off, where 0.25 was allowed and predicting no change gives 0.44. That supports a large change's direction, and not its size. The other quantities are unchecked. No measured shift was compared for Lu. No measured shift was compared for Pa.", "limits": "There is no silicon channel, gate metal or fixed charge, and the layer was put at the interface by hand. The potentials have no explicit long-range electrostatics. PET-MAD's energies favour large dipoles more than r²SCAN's do, so it probably exaggerates differences between layers. The slab's free faces can set its gap. The melt's height is fixed by an assumed volume for each oxide, which the added thickness mostly repeats.", "note": "This is one small glass. Its step scatters from glass to glass by 0.6 to 1.2 V, depending on the layer, so only the mean of many is a prediction. A state's shares are as the DFT code divides it among the atoms, and another division would give other shares.", "zero_of_the_shifts": "The blank only adds HfO₂ to HfO₂, which should shift nothing, yet its vacuum step lies 0.26 ± 0.05 V from that of the stack with no layer, for an unknown cause. So the zero of these shifts is unsure by about that much, and those from the blank were mostly more negative than the measured ones.", "threshold_shift_of_all_cells_V": {"mean": 0.011, "standard_error": 0.061, "cells": 128, "mean_from_the_stack_with_no_layer": 0.276}, "r2SCAN": {"vacuum_step_hafnia_less_silica_eV": -2.195, "slab_gap_eV": 2.926, "highest_filled_state_shares": {"O": 0.91, "Si": 0.03, "Hf": 0.0, "Pa": 0.0, "Lu": 0.05}, "lowest_empty_state_shares": {"O": 0.13, "Si": 0.0, "Hf": 0.02, "Pa": 0.85, "Lu": 0.0}, "threshold_shift_V": 0.299, "largest_force_left_eV_per_angstrom": 0.103, "dopants": {"Lu": {"effective_coordination_number": 4.61, "oxygen_bond_angstrom": 2.154, "share_of_its_oxygens_on_Si": 0.53, "share_of_its_oxygens_on_Hf": 0.47}, "Pa": {"effective_coordination_number": 5.04, "oxygen_bond_angstrom": 2.18, "share_of_its_oxygens_on_Si": 0.29, "share_of_its_oxygens_on_Hf": 0.62}}, "Si_O_Si_bridges": 38, "oxygens_on_one_Si": 20, "O_O_bonds": 0}, "structure_from_the_learned_potentials": {"cell_angstrom": [10.5, 10.5, 30.0], "elements": "O O O O Si Si O Si Si Si Si O O Si O O O O Si O O O Si O O O Si Si O Si Si Si Si O O O O Si O O O Si O Si O O O O Si O O O O O O Si Si O Si O O O O O Si O O O O Si O O Hf O O O O O O O O O O O O O O Hf O Hf O Hf O O Hf O O O O O Hf Hf O Hf O O O O O Hf O Hf Hf Hf O Hf O Hf O Hf O O O O O O Hf Hf Hf O Hf O O O Hf Hf Hf O O O O Hf Hf O O O Pa O O O O Lu O O O Lu O Lu Pa Lu O O O O Pa O O Pa", "tags": "111001101011111101001001001001000101011101111011100000110100111010100101112111121122211222112212121121212222222112221212121211122212112121121112111111111111111111111111", "positions_angstrom": [[3.742, 1.138, 15.332], [1.886, 3.006, 10.43], [1.081, 4.847, 14.248], [1.158, 9.436, 7.491], [10.282, 9.322, 8.297], [6.802, 6.596, 12.196], [1.025, 0.127, 14.888], [3.871, 9.848, 6.805], [4.266, 4.324, 17.563], [7.702, 5.45, 6.757], [4.085, 0.117, 9.678], [4.051, 7.603, 10.868], [1.089, 5.2, 11.594], [9.392, 7.867, 13.295], [3.391, 9.138, 12.988], [0.766, 10.32, 12.239], [6.388, 6.367, 6.558], [1.585, 8.086, 11.249], [8.786, 3.986, 9.15], [4.925, 8.612, 6.635], [10.221, 4.429, 9.649], [4.45, 1.598, 9.127], [5.206, 7.167, 7.318], [0.398, 1.926, 17.678], [5.641, 7.363, 8.883], [8.546, 9.056, 5.717], [3.004, 7.922, 12.057], [4.771, 2.083, 7.614], [7.656, 3.997, 6.022], [1.284, 4.428, 10.135], [1.164, 9.407, 5.879], [3.706, 4.853, 8.214], [9.131, 0.048, 6.12], [5.398, 3.386, 11.645], [3.899, 6.18, 7.278], [7.576, 3.427, 10.128], [9.299, 10.493, 7.75], [3.478, 2.726, 15.208], [6.59, 1.703, 14.298], [6.528, 8.0, 11.458], [9.624, 7.906, 7.837], [0.369, 9.125, 11.279], [0.241, 7.037, 13.46], [9.47, 2.486, 17.096], [5.438, 9.773, 10.016], [0.422, 7.996, 5.471], [3.242, 0.392, 10.985], [6.844, 5.567, 10.989], [6.139, 4.201, 10.431], [3.931, 3.467, 7.382], [6.352, 2.299, 7.481], [4.395, 0.877, 6.57], [0.125, 0.099, 5.414], [2.744, 9.601, 5.621], [9.147, 8.845, 14.55], [5.434, 8.182, 10.264], [9.46, 7.758, 6.201], [9.462, 8.549, 11.843], [7.792, 2.586, 6.828], [8.871, 6.288, 5.981], [5.82, 5.967, 13.314], [4.564, 3.564, 16.133], [8.083, 6.881, 13.214], [8.246, 1.367, 5.838], [0.528, 0.745, 13.499], [8.867, 2.793, 8.039], [5.088, 3.639, 18.777], [2.251, 5.004, 8.912], [7.91, 5.144, 8.362], [1.34, 5.91, 13.052], [3.472, 9.816, 8.393], [0.017, 9.624, 9.821], [6.956, 2.396, 19.194], [3.254, 7.937, 18.894], [1.439, 9.49, 24.583], [0.318, 9.684, 20.489], [0.734, 9.806, 17.488], [4.641, 5.848, 17.446], [8.928, 6.037, 20.876], [6.681, 5.992, 24.586], [8.179, 0.678, 18.974], [3.193, 9.506, 16.505], [1.753, 7.74, 22.767], [9.496, 9.495, 24.534], [9.493, 5.999, 24.541], [9.691, 6.404, 16.413], [2.964, 2.486, 20.786], [5.534, 0.742, 24.155], [4.283, 4.25, 22.573], [8.125, 5.996, 23.064], [3.043, 9.512, 20.889], [6.894, 9.563, 18.454], [4.283, 0.743, 22.568], [7.009, 4.244, 22.77], [9.476, 7.894, 20.378], [7.008, 0.744, 22.77], [0.416, 7.63, 18.96], [4.239, 6.002, 24.532], [0.353, 4.514, 18.939], [5.662, 2.333, 20.816], [5.537, 4.244, 24.158], [9.252, 4.155, 20.251], [7.007, 7.744, 22.773], [4.435, 7.632, 20.518], [1.756, 0.742, 22.766], [9.536, 0.744, 22.58], [9.495, 2.494, 24.535], [6.682, 9.494, 24.586], [1.754, 4.246, 22.761], [2.871, 9.492, 23.05], [4.24, 9.495, 24.523], [9.47, 0.698, 20.52], [5.265, 4.588, 20.674], [0.291, 0.742, 24.161], [9.535, 4.246, 22.581], [5.533, 7.743, 24.159], [2.014, 2.775, 15.861], [0.291, 4.243, 24.162], [2.018, 6.734, 16.497], [0.289, 7.741, 24.165], [8.25, 2.36, 20.95], [1.438, 5.989, 24.584], [5.578, 9.367, 20.082], [1.438, 2.496, 24.578], [6.885, 5.388, 15.622], [3.464, 5.863, 20.909], [7.962, 0.228, 14.888], [2.874, 5.994, 23.053], [8.123, 9.494, 23.062], [4.241, 2.495, 24.522], [1.652, 2.783, 19.23], [6.682, 2.494, 24.582], [8.513, 1.494, 16.316], [8.099, 3.945, 13.28], [8.126, 2.494, 23.061], [1.69, 9.203, 19.137], [2.872, 2.495, 23.048], [5.754, 8.304, 17.349], [2.545, 0.861, 18.699], [9.536, 7.741, 22.58], [8.318, 9.502, 21.013], [3.805, 7.617, 16.96], [1.96, 0.67, 16.532], [4.283, 7.742, 22.57], [7.211, 4.308, 19.948], [7.896, 9.54, 16.605], [6.196, 3.735, 13.833], [6.473, 9.308, 14.434], [5.952, 6.419, 20.528], [2.796, 6.577, 12.975], [8.665, 3.224, 18.303], [4.371, 9.717, 14.629], [4.972, 4.628, 9.337], [9.451, 1.166, 13.717], [9.854, 3.618, 15.964], [9.71, 8.424, 17.025], [4.618, 7.581, 15.104], [10.051, 3.374, 13.848], [4.353, 0.758, 20.253], [3.114, 2.272, 11.826], [3.881, 3.233, 13.732], [8.344, 8.17, 18.742], [0.163, 2.406, 20.456], [1.252, 2.153, 13.121], [6.698, 7.306, 15.37], [2.699, 4.12, 17.987], [5.666, 0.907, 18.47], [0.784, 5.182, 16.743]]}, "structure_after_r2SCAN": {"cell_angstrom": [10.5, 10.5, 30.0], "elements": "O O O O Si Si O Si Si Si Si O O Si O O O O Si O O O Si O O O Si Si O Si Si Si Si O O O O Si O O O Si O Si O O O O Si O O O O O O Si Si O Si O O O O O Si O O O O Si O O Hf O O O O O O O O O O O O O O Hf O Hf O Hf O O Hf O O O O O Hf Hf O Hf O O O O O Hf O Hf Hf Hf O Hf O Hf O Hf O O O O O O Hf Hf Hf O Hf O O O Hf Hf Hf O O O O Hf Hf O O O Pa O O O O Lu O O O Lu O Lu Pa Lu O O O O Pa O O Pa", "tags": "111001101011111101001001001001000101011101111011100000110100111010100101112111121122211222112212121121212222222112221212121211122212112121121112111111111111111111111111", "positions_angstrom": [[3.86, 0.829, 15.731], [1.911, 2.972, 10.434], [1.077, 4.636, 14.269], [1.158, 9.436, 7.491], [10.282, 9.322, 8.297], [6.735, 6.52, 12.208], [1.248, -0.094, 14.933], [3.871, 9.848, 6.805], [4.344, 3.975, 17.765], [7.702, 5.45, 6.757], [4.066, 0.112, 9.677], [4.053, 7.455, 10.888], [1.078, 5.088, 11.62], [9.367, 7.712, 13.196], [3.376, 8.994, 12.986], [0.655, 10.034, 12.36], [6.388, 6.367, 6.558], [1.597, 7.944, 11.198], [8.786, 3.986, 9.15], [4.925, 8.612, 6.635], [10.228, 4.406, 9.649], [4.45, 1.598, 9.127], [5.206, 7.167, 7.318], [0.521, 1.657, 17.775], [5.641, 7.363, 8.883], [8.546, 9.056, 5.717], [2.98, 7.773, 12.055], [4.771, 2.083, 7.614], [7.656, 3.997, 6.022], [1.292, 4.385, 10.124], [1.164, 9.407, 5.879], [3.706, 4.853, 8.214], [9.131, 0.048, 6.12], [5.41, 3.357, 11.702], [3.899, 6.18, 7.278], [7.564, 3.409, 10.114], [9.299, 10.493, 7.75], [3.604, 2.392, 15.393], [6.812, 1.652, 14.471], [6.472, 7.95, 11.512], [9.624, 7.906, 7.837], [0.359, 8.954, 11.235], [0.176, 6.849, 13.507], [9.54, 2.097, 17.211], [5.374, 9.73, 10.084], [0.422, 7.996, 5.471], [3.183, 0.37, 10.969], [6.806, 5.531, 10.982], [6.12, 4.156, 10.444], [3.931, 3.467, 7.382], [6.352, 2.299, 7.481], [4.395, 0.877, 6.57], [0.125, 0.099, 5.414], [2.744, 9.601, 5.621], [9.105, 8.771, 14.378], [5.4, 8.132, 10.288], [9.46, 7.758, 6.201], [9.469, 8.243, 11.684], [7.792, 2.586, 6.828], [8.871, 6.288, 5.981], [5.795, 5.869, 13.351], [4.637, 3.332, 16.277], [8.034, 6.769, 13.211], [8.246, 1.367, 5.838], [0.602, 0.522, 13.589], [8.867, 2.793, 8.039], [5.158, 3.202, 18.932], [2.251, 5.004, 8.912], [7.91, 5.144, 8.362], [1.301, 5.747, 13.097], [3.472, 9.816, 8.393], [0.052, 9.606, 9.828], [7.037, 1.971, 19.356], [3.291, 7.581, 19.052], [1.52, 9.071, 24.765], [0.4, 9.3, 20.671], [0.716, 9.496, 17.653], [4.698, 5.51, 17.799], [9.02, 5.622, 21.037], [6.762, 5.572, 24.768], [8.235, 0.234, 19.155], [3.107, 9.1, 16.7], [1.834, 7.32, 22.948], [9.577, 9.076, 24.716], [9.574, 5.58, 24.723], [9.936, 6.007, 16.568], [3.061, 2.095, 20.977], [5.615, 0.323, 24.337], [4.364, 3.83, 22.755], [8.206, 5.576, 23.246], [3.128, 9.108, 21.065], [6.926, 9.144, 18.557], [4.364, 0.323, 22.75], [7.09, 3.825, 22.952], [9.546, 7.492, 20.561], [7.089, 0.324, 22.952], [0.476, 7.281, 19.12], [4.32, 5.583, 24.713], [0.422, 4.106, 19.112], [5.729, 1.87, 20.968], [5.618, 3.824, 24.34], [9.323, 3.747, 20.397], [7.088, 7.324, 22.955], [4.477, 7.197, 20.684], [1.838, 0.323, 22.948], [9.617, 0.324, 22.762], [9.576, 2.074, 24.717], [6.763, 9.074, 24.768], [1.835, 3.827, 22.942], [2.952, 9.072, 23.232], [4.321, 9.075, 24.705], [9.519, 0.277, 20.706], [5.334, 4.152, 20.847], [0.372, 0.322, 24.343], [9.616, 3.827, 22.763], [5.614, 7.324, 24.341], [2.09, 2.536, 15.914], [0.372, 3.823, 24.344], [2.22, 6.152, 16.572], [0.37, 7.321, 24.346], [8.317, 1.944, 21.121], [1.519, 5.569, 24.766], [5.637, 8.921, 20.201], [1.519, 2.076, 24.759], [6.872, 5.206, 15.594], [3.508, 5.439, 21.066], [8.001, -0.022, 14.987], [2.955, 5.574, 23.235], [8.204, 9.074, 23.244], [4.322, 2.075, 24.704], [1.728, 2.425, 19.446], [6.763, 2.074, 24.764], [8.657, 0.958, 16.564], [8.135, 3.822, 13.274], [8.207, 2.074, 23.243], [1.742, 8.859, 19.28], [2.954, 2.076, 23.23], [5.799, 7.905, 17.438], [2.599, 0.49, 18.902], [9.617, 7.321, 22.762], [8.401, 9.082, 21.211], [3.849, 7.227, 17.122], [1.977, 0.353, 16.706], [4.364, 7.323, 22.752], [7.272, 3.876, 20.117], [7.957, 8.997, 16.654], [6.267, 3.604, 13.911], [6.358, 9.204, 14.601], [6.0, 5.986, 20.747], [2.742, 6.458, 13.018], [8.72, 2.806, 18.427], [4.219, 9.41, 14.765], [4.949, 4.598, 9.363], [9.548, 0.974, 13.929], [9.85, 3.21, 16.034], [9.786, 7.974, 17.283], [4.619, 7.321, 15.235], [10.049, 3.151, 13.865], [4.411, 0.331, 20.414], [3.152, 2.223, 11.844], [4.046, 2.767, 13.887], [8.394, 7.792, 18.943], [0.219, 1.978, 20.608], [1.279, 1.927, 13.131], [6.708, 7.162, 15.373], [2.774, 3.7, 18.145], [5.73, 0.474, 18.654], [0.925, 4.668, 16.815]]}, "run_times": ["melt and quench of 2 cells with the learned potential PET-MAD, 64 runs (168 atoms): 2,762 to 5,632 s each on 4 vCPUs (AMD EPYC, Intel Xeon).", "r²SCAN relaxation, 128 runs (168 atoms): 359 to 2,607 s each on 16 vCPUs (AMD EPYC, Intel Xeon).", "HSE06 single point, 4 runs (168 atoms): 468 to 1,078 s each on 16 vCPUs (AMD EPYC, Intel Xeon)."]}